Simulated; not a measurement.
{"formula": "Sr2MgIn", "space_group": "P4/mmm", "property": "orbital make-up of the electronic states", "method": {"name": "r²SCAN, with Löwdin's projections of the states", "program": "our DFT code", "known_error": "In our tests on 61 crystals, our DFT code and VASP agreed within 0.05 eV on a centre and 1 point on a share nine times in ten, but another choice of orbitals often changes a share by 10 to 60% of itself, and typically moves a centre by 0.1 eV, or by 0.3 for an early metal's d and 0.7 for a metal's p."}, "notes": ["Our DFT code projects the states on free atoms' orbitals, made orthogonal by Löwdin's method, and our own script averages over energy, so counts and shares are approximate.", "A shell's centre is the mean energy of the middle 80% of its filled states, over all its element's atoms, and its marks are the means around their 10% and 90% points. Its count includes its share of the bonds, so a formally empty shell has one too.", "Energies are from the Fermi level, and states are counted down to −17 eV. A shell may have gaps between its marks, so its centre is a mean and needn't be a level. Weight in a distant band can pull a mark far out, and the centre too.", "Densities of states are of both spins, and are converged to about 5%, except beside narrow peaks and in dips. Those at the Fermi level are averaged over about 0.1 eV, so beside a steep edge they take in its tail.", "The rest of the states lies in shells that aren't named, such as most elements' outer s, or in no orbital, as between the atoms. Most metals' empty p shells aren't projected on, so their neighbours' counts and shares take in part of that weight.", "The empty d shell of Sr is projected on for the shares, and not for the counts.", "The d shell of Sr is wide enough to take in part of the neighbours' states, so its weight at the Fermi level can be too high.", "These states are calculated without spin–orbit coupling, which would split In 5p."], "values": {"filled_shells": {"In 5s": {"electrons_per_atom": 1.7, "centre_eV": -4.96, "lower_mark_eV": -5.8, "upper_mark_eV": -2.8}, "In 5p": {"electrons_per_atom": 3.3, "centre_eV": -0.96, "lower_mark_eV": -2.6, "upper_mark_eV": -0.2}}, "states_at_the_fermi_level_per_eV_per_atom": 0.45, "mean_states_per_eV_per_atom_in_ranges_from_the_fermi_level": {"−1.5 to 0 eV": 0.72, "−0.3 to 0 eV": 0.68, "0 to 0.3 eV": 0.33, "0 to 1.5 eV": 0.52}, "shares_at_the_fermi_level_percent": {"Sr 4d": 42, "In 5p": 36, "In 5s": 1, "the rest": 20}, "states_at_the_fermi_level_per_eV_per_atom_of_its_element": {"Sr 4d": 0.39, "In 5s": 0.021, "In 5p": 0.65}}, "structure": {"cell": {"a": 5.828, "c": 4.064}, "sites": [["Sr", "2e", 0, 0.5, 0.5], ["Mg", "1a", 0, 0, 0], ["In", "1c", 0.5, 0.5, 0]], "relaxed_in": "r²SCAN", "starting_structure": "a calculated one from the Alexandria database"}, "ground_state": {"method": "r²SCAN", "program": "our DFT code", "energy_above_hull_meV_per_atom": 39, "magnetic_order": "none"}, "notes_on_the_results": {"notes": ["Within 1.5 eV of the Fermi level the density of states, per eV and atom and averaged over about 0.1 eV, is highest (1.04) at −0.75 eV. It stays above half of that from −1.13 to −0.08 eV. Within 1.5 eV of the Fermi level it is lowest (0.33) at +0.15 eV.", "The remaining notes are on the crystal's structure and ground state.", "The crystal's relaxation began in space group Pmm2 with 4 atoms in the primitive cell, and ended within 0.03 Å of the higher symmetry of space group P4/mmm.", "The crystal lies 39 meV per atom above another structure of this formula, one built by analogy with a form of Ba₂MgIn, in space group Cmcm."]}, "run_times": {"this_property": ["Our DFT code, r²SCAN single point with density of states, 2 runs (4 atoms, 324 k-points, 1,936-point k-mesh for the density of states): 35 to 42 s each on 4 vCPUs (Intel Xeon).", "Of these, the runs added for the analysis of the shells (methods run: r²SCAN) used 2.8 vCPU-minutes.", "Of these, the runs added for the analysis of the Fermi level (methods run: r²SCAN) used 2.3 vCPU-minutes.", "A calculation may also rest on runs that weren't added for it."]}}